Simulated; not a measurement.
{"formula": "CsGaHP3O10", "space_group": "C2", "property": "lattice thermal conductivity", "of": {"temperature_K": 300}, "method": {"name": "harmonic phonons by finite displacements in r²SCAN", "program": "Our DFT code for the forces and phonopy 4.13 for the interpolation, with our own scripts for the force constants and sums", "known_error": "In our tests of r²SCAN, 11 of 136 crystals with a measured structure had an imaginary mode, and in 7 crystals whose lowest mode was at 20i to 73i cm⁻¹, VASP's lay within 9 cm⁻¹ of it."}, "notes": ["The remaining notes are on the crystal's structure and ground state.", "The gap in r²SCAN is typically 20 to 30% too narrow, by our tests."], "caution": "Some of these results are doubtful; see the notes after them.", "values": {"conductivity_W_per_m_K": null}, "structure": {"cell": {"a": 9.066, "b": 8.756, "c": 6.23, "beta": 111.88}, "sites": [["Cs", "2a", 0, 0, 0], ["Ga", "2b", 0, 0.6645, 0.5], ["H", "2b", 0, 0.2541, 0.5], ["P", "2a", 0, 0.5678, 0], ["P", "4c", 0.1819, 0.3831, 0.3946], ["O", "4c", 0.0517, 0.6603, 0.8383], ["O", "4c", 0.0596, 0.2568, 0.3579], ["O", "4c", 0.1431, 0.4581, 0.1384], ["O", "4c", 0.1494, 0.8297, 0.534], ["O", "4c", 0.1658, 0.5103, 0.5495]], "relaxed_in": "r²SCAN", "starting_structure": "a measured one from the Crystallography Open Database"}, "ground_state": {"method": "r²SCAN", "program": "our DFT code", "energy_above_hull_meV_per_atom": 0, "magnetic_order": "none"}, "notes_on_the_results": {"notes": ["No conductivity was calculated, since the Boltzmann equation needs every phonon to be real.", "There are imaginary modes at 6 of the 6 wavevectors that were calculated. The lowest calculated mode is 385i cm⁻¹ at Γ. It has 56% of its kinetic energy on H, 30% on P and 15% on O. H moves furthest. So the crystal would distort at 0 K, unless zero-point motion prevents it. Heat can make such a structure stable, which harmonic phonons can't show."]}, "run_times": {"this_property": ["Our DFT code, r²SCAN single point, 53 runs (16 atoms, 4×4×4 k-mesh): 17 to 24 s each on 4 vCPUs (AMD EPYC), summing to 17 min.", "Our DFT code, r²SCAN single point, 170 runs (32 atoms, 32 k-points): 8 to 19 s each on 16 vCPUs (AMD EPYC), summing to 34 min.", "Our DFT code, r²SCAN DFPT permittivity and Born charges with their ground state (16 atoms, 45 k-points, further k-points of its own for the field's response): 14 s on 16 vCPUs (AMD EPYC).", "phonopy, phonon spectrum and thermal properties from given force constants (16 atoms): 6 s on 4 vCPUs (AMD EPYC).", "phonopy, phonon density of states from given force constants (16 atoms): 3 s on 4 vCPUs (AMD EPYC).", "Together these used 10 vCPU-hours."]}}